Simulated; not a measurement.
{"formula": "ZrSiAs", "space_group": "Pnma", "property": "plasma frequency and Fermi velocity", "method": {"name": "r²SCAN", "program": "The DFT code and BoltzTraP2 26.3.1", "known_error": "In our tests on 28 metals, its plasma frequencies missed the measured ones by 13% in the median and were mostly too high, most of all in the magnets Fe and FeSn, at 1.7 and 2.6 times the measured."}, "notes": ["BoltzTraP2 interpolated the bands from 168 irreducible k-points. The sums over the Fermi surface are at 300 K, without spin–orbit coupling. The plasma frequency is Drude's, unscreened. All electrons are taken to have one mean free path λ, which isn't calculated. Correlations that make electrons heavier are left out."], "caution": "The crystal's structure or ground state is in some doubt; see the notes after the results.", "structure": {"cell": {"a": 6.49, "b": 3.588, "c": 9.357}, "sites": [["Zr", "4c", 0.2211, 0.25, 0.159], ["Si", "4c", 0.1152, 0.25, 0.4586], ["As", "4c", 0.1222, 0.25, 0.8561]], "relaxed_in": "r²SCAN", "starting_structure": "a calculated one from the Alexandria database"}, "values": {"plasma_frequency_eV": 3.41, "rms_fermi_velocity_1e5_m_per_s": 4.26, "resistivity_times_mean_free_path_1e-16_ohm_m2": 19.0, "lowest_plasma_frequency_eV": 2.44, "highest_plasma_frequency_eV": 4.02, "resistivity_times_mean_free_path_along_best_axis_1e-16_ohm_m2": 12.6, "resistivity_times_mean_free_path_along_worst_axis_1e-16_ohm_m2": 40.8}, "ground_state": {"method": "r²SCAN", "program": "dft", "energy_above_hull_meV_per_atom": 91, "magnetic_order": "none"}, "notes_on_the_results": {"notes": ["The plasma frequency is 4.02 eV along a, 3.58 along b and 2.44 along c, with a root mean square of 3.41. On their own k-mesh, these sums have 0.45 states per eV and atom at the Fermi level.", "The resistivity times λ is 12.6 × 10⁻¹⁶ Ω m² along a, 18.5 along b and 40.8 along c, with a harmonic mean of 19.0.", "The remaining notes are on the crystal's structure and ground state.", "Another structure of this formula, one from Alexandria in space group P4/nmm, lies 26 meV per atom below the crystal."]}, "run_times": {"this_property": ["r²SCAN single point with band energies, 3 runs (12 atoms, 192 k-points): from 10 s (bands at 72 k-points) to 19 s (bands at 320 k-points) on 16 vCPUs (AMD EPYC), summing to 42 s.", "BoltzTraP2, band interpolation and Boltzmann transport, 2 runs (12 atoms, 5 bands): 3 s (72 irreducible k-points) and 3 s (168 irreducible k-points) on 4 vCPUs (AMD EPYC).", "Together these used 12 vCPU-minutes."]}}